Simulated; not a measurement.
{"formula": "Y2Pd5Cu2Zn", "space_group": "P4/mbm", "property": "plasma frequency and Fermi velocity", "method": {"name": "r²SCAN", "program": "The DFT code and BoltzTraP2 26.3.1", "known_error": "In our tests on 28 metals, its plasma frequencies missed the measured ones by 13% in the median and were mostly too high, most of all in the magnets Fe and FeSn, at 1.7 and 2.6 times the measured."}, "notes": ["BoltzTraP2 interpolated the bands from 441 irreducible k-points. The sums over the Fermi surface are at 300 K, without spin–orbit coupling. The plasma frequency is Drude's, unscreened. All electrons are taken to have one mean free path λ, which isn't calculated. Correlations that make electrons heavier are left out."], "values": {"plasma_frequency_eV": 3.34, "rms_fermi_velocity_1e5_m_per_s": 4.39, "resistivity_times_mean_free_path_1e-16_ohm_m2": 21.4, "lowest_plasma_frequency_eV": 2.67, "highest_plasma_frequency_eV": 4.38, "resistivity_times_mean_free_path_along_best_axis_1e-16_ohm_m2": 13.7, "resistivity_times_mean_free_path_along_worst_axis_1e-16_ohm_m2": 29.7}, "structure": {"cell": {"a": 9.315, "c": 3.81}, "sites": [["Y", "4g", 0.1755, 0.6755, 0], ["Pd", "2c", 0, 0.5, 0.5], ["Pd", "8j", 0.0682, 0.2015, 0.5], ["Cu", "4g", 0.3773, 0.8773, 0], ["Zn", "2a", 0, 0, 0]], "relaxed_in": "r²SCAN", "starting_structure": "a calculated one from the Alexandria database"}, "ground_state": {"method": "r²SCAN", "program": "dft", "energy_above_hull_meV_per_atom": 51, "magnetic_order": "none"}, "notes_on_the_results": {"notes": ["The plasma frequency is 2.67 eV in the ab plane and 4.38 along c, with a root mean square of 3.34. On their own k-mesh, these sums have 0.37 states per eV and atom at the Fermi level.", "The resistivity times λ is 29.7 × 10⁻¹⁶ Ω m² in the ab plane and 13.7 along c, with a harmonic mean of 21.4."]}, "run_times": {"this_property": ["r²SCAN single point with band energies, 7 runs (20 atoms, 126 k-points): from 18 s (bands at 36 k-points) to 1.9 min (bands at 320 k-points) on 16 vCPUs (Intel Xeon), summing to 7.7 min.", "BoltzTraP2, band interpolation and Boltzmann transport, 4 runs (20 atoms, 10 bands): from 4 s (441 irreducible k-points) to 5 s (180 irreducible k-points) on 4 vCPUs (AMD EPYC), summing to 19 s.", "Together these used 2.1 vCPU-hours."]}}